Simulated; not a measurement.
{"formula": "Sr2RuNbO6", "space_group": "I4/m", "property": "electronic permittivity and Born charges", "method": {"name": "HSE06 perturbation theory, with the ions held, on the structure from r²SCAN, in its magnetic order", "program": "dft", "known_error": "In our tests of HSE06 on 15 magnetic insulators, beside four in which it gave no value or didn't finish, the electronic permittivity was typically 6% from the measured one, and no crystal's mean error was much over 10%, except in two compounds of Eu, whose values were 20 and 51% too high, but no tested crystal had a moment on a 4d or 5d metal."}, "notes": ["HSE06, or a U, can also open a gap in a crystal that is really a metal, and an insulator's response then doesn't apply to it.", "The indices and the reflectance, at normal incidence, hold well below the gap and above the vibrations, and the polarisability is by Clausius and Mossotti's relation. A single permittivity is a mean over directions, and the single index and the reflectance follow from the mean electronic permittivity. The principal indices are listed lowest first, and the birefringence is their spread.", "Tensors have x along a and y in the plane of a and b, and a Born tensor is that of the atom at its site's listed position, with a row for each direction of the field. An element's sites are numbered in the structure's order.", "The structure's stability wasn't tested in HSE06.", "The remaining notes are on the crystal's structure and ground state.", "Without a U, r²SCAN can turn an insulating oxide or halide with moments into a metal.", "r²SCAN can give a metal moments that are too large, or that the real one lacks, and can choose the wrong order."], "caution": "Some of these results are doubtful; see the notes after them.", "values": {"electronic_permittivity": 5.62, "refractive_index": 2.37, "principal_refractive_indices": [2.368, 2.368, 2.378], "birefringence": 0.01, "reflectance_below_the_gap": 0.165, "electronic_polarisability_Å3_per_formula_unit": 18.2, "electronic_permittivity_tensor": [[5.61, 0, 0], [0, 5.61, 0], [0, 0, 5.65]], "born_charges_e": [{"site": "Sr", "mean": 2.61, "tensor": [[2.58, -0.01, 0], [0.01, 2.58, 0], [0, 0, 2.67]]}, {"site": "Ru", "mean": 2.96, "tensor": [[3.59, 0.06, 0], [-0.06, 3.59, 0], [0, 0, 1.7]]}, {"site": "Nb", "mean": 8.33, "tensor": [[8.37, -0.59, 0], [0.59, 8.37, 0], [0, 0, 8.25]]}, {"site": "O1", "mean": -2.61, "tensor": [[-1.56, 0.03, 0], [-0.03, -1.56, 0], [0, 0, -4.71]]}, {"site": "O2", "mean": -2.82, "tensor": [[-3.67, -1.65, 0], [-1.89, -3.33, 0], [0, 0, -1.47]]}]}, "structure": {"cell": {"a": 5.59, "c": 8.038}, "sites": [["Sr", "4d", 0, 0.5, 0.25], ["Ru", "2a", 0, 0, 0], ["Nb", "2b", 0, 0, 0.5], ["O", "4e", 0, 0, 0.2535], ["O", "8h", 0.2185, 0.2851, 0]], "relaxed_in": "r²SCAN", "starting_structure": "a calculated one, made by putting other elements into a structure from the Materials Project or the Crystallography Open Database and relaxing it with the learned potential PET-OMat"}, "ground_state": {"method": "r²SCAN", "program": "dft", "energy_above_hull_meV_per_atom": 7, "magnetic_order": "ferromagnetic"}, "notes_on_the_results": {"notes": ["The crystal has no gap in r²SCAN, and a separate run found one of 0.18 eV in HSE06. That gap is from a start with the d or f orbitals filled another way, which ends 2 meV per atom below the usual start, with no atom moved. A run from such a start needn't keep the magnetic order.", "The response's own runs had only the usual start, so they may be in a higher state than the one that has that gap.", "Where the gap without exact exchange is narrow or closed, as it is here, HSE06's electronic permittivity can be far off.", "The remaining notes are on the crystal's structure and ground state.", "The Ru ions lie on a symmetry axis and, by a rough count from the net moment, may have their d level partly filled. Uniform strains that split it led to no clearly lower state, but no run started from a Jahn–Teller distortion that alternates from ion to ion. So r²SCAN could have missed a gap that needs such a distortion, or an order of the orbitals or charges.", "The ground state leaves out spin–orbit coupling, which is strong on Ru, and can change or remove the moments, and with them the order and any gap."]}, "run_times": {"this_property": ["HSE06 single point (10 atoms, 4×4×4 k-mesh, spin-polarised): 25 s on 16 vCPUs (AMD EPYC).", "HSE06 DFPT permittivity and Born charges with their ground state (10 atoms, 4×4×4 k-mesh, 4×4×4 k-mesh for the field's response in a reduced basis, 288-point k-mesh for the sum of the electric susceptibility, 3×3×3 k-mesh for the exact exchange in that response, spin-polarised): 15 min on 32 vCPUs (AMD EPYC).", "Together these used 7.9 vCPU-hours."]}}